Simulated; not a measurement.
{"series": "Capture at the levels of Zn_Ga–v_In in crystalline InGaZnO₄, with Ga and Zn ordered in rows", "what_changes": "the charge", "about": "These values are gathered from the members' own records, and the series may have further members that aren't given here. A pair of members is compared in the methods that have both. The methods disagree on it if two put it in opposite orders, each by more than any stated margin, and it's otherwise too close to tell if one is within that margin. Signs are counted likewise. A percentage is null where the mean size is within the margin. Agreement between methods doesn't show that they're right.", "quantities": [{"quantity": "the level above the valence band, in eV", "methods_and_checks": ["DFT, in supercells of 120 to 224 sites, with the screened hybrid HSE06, r²SCAN with 1/ε∞ of exact exchange (DD-r²SCAN), the middle-range hybrid HISS and plain r²SCAN. Each has its own band edges and its own curves, along the line between the two charges' minima. A small v is a vacancy. HSE06's levels passed their lab check, missing 55 measured ones, mostly in Si, Ge and GaN, by 0.13 eV on average (10% of the gap), while HISS's and r²SCAN's failed it. HSE06's differences within a host missed by 0.14 eV, nearly their own mean size, its only three in oxides were about 0.4 eV too shallow, and no gate oxide or silicon nitride was checked."], "members": [{"member": "(+1/0)", "note": "It lies on site 2 of In's 2 kinds (6 O at a mean 2.19 Å in the crystal). Its own record has further notes. The search for starts, in HSE06 or r²SCAN, met a state well under its own lowest Zn_Ga–v_In(+1), at this charge or another, in which the host had rearranged further or another defect had formed. That state wasn't taken as a start. The search for starts, in HSE06 or r²SCAN, met a state well under its own lowest Zn_Ga–v_In(0), at this charge or another, in which the host had rearranged further or another defect had formed. That state wasn't taken as a start.", "HSE06": 0.48, "DD-r²SCAN": 1.14, "HISS": 1.07}, {"member": "(0/-1)", "note": "It lies on site 2 of In's 2 kinds (6 O at a mean 2.19 Å in the crystal). Its own record has further notes. The search for starts, in HSE06 or r²SCAN, met a state well under its own lowest Zn_Ga–v_In(0), at this charge or another, in which the host had rearranged further or another defect had formed. That state wasn't taken as a start.", "HSE06": 1.03, "DD-r²SCAN": 1.72, "HISS": 1.63}, {"member": "(-2/-3)", "note": "It lies on site 2 of In's 2 kinds (6 O at a mean 2.19 Å in the crystal). -2 is never the stable charge. Its own record has further notes.", "HSE06": 1.49, "DD-r²SCAN": 2.17, "HISS": 2.07, "r²SCAN": 0.76}], "agreement": {"margin": 0.03, "all methods": {"on_each_member's_sign": {"disagree": 0}, "on_each_pair's_order": {"disagree": 0}}, "DD-r²SCAN against HSE06": {"on_each_member's_sign": {"disagree": 0}, "on_each_pair's_order": {"disagree": 0}, "mean_difference": 0.677, "mean_absolute_difference_as_percent_of_the_mean_size": 67.7}, "HISS against HSE06": {"on_each_member's_sign": {"disagree": 0}, "on_each_pair's_order": {"disagree": 0}, "mean_difference": 0.59, "mean_absolute_difference_as_percent_of_the_mean_size": 59.0}}}, {"quantity": "the mean of the two charges' relaxation energies, in eV", "methods_and_checks": ["DFT, in supercells of 120 to 224 sites, with the screened hybrid HSE06, r²SCAN with 1/ε∞ of exact exchange (DD-r²SCAN), the middle-range hybrid HISS and plain r²SCAN. Each has its own band edges and its own curves, along the line between the two charges' minima. A small v is a vacancy. These missed their lab check: 20 in HSE06, mostly in GaN, were too large by 0.17 eV on average (53% of their mean), as an offset and not a factor, though changes within a host were good to 28%."], "members": [{"member": "(+1/0)", "note": "It lies on site 2 of In's 2 kinds (6 O at a mean 2.19 Å in the crystal). Its own record has further notes. HSE06's rests on an extended curve.", "HSE06": 1.27, "DD-r²SCAN": 1.26, "HISS": 1.41}, {"member": "(0/-1)", "note": "It lies on site 2 of In's 2 kinds (6 O at a mean 2.19 Å in the crystal). Its own record has further notes.", "HSE06": 1.07, "DD-r²SCAN": 1.23, "HISS": 1.32}, {"member": "(-2/-3)", "note": "It lies on site 2 of In's 2 kinds (6 O at a mean 2.19 Å in the crystal). -2 is never the stable charge. Its own record has further notes.", "HSE06": 1.02, "DD-r²SCAN": 1.22, "HISS": 1.31, "r²SCAN": 0.37}], "agreement": {"margin": 0.03, "all methods": {"on_each_member's_sign": {"disagree": 0}, "on_each_pair's_order": {"disagree": 0}}, "DD-r²SCAN against HSE06": {"on_each_member's_sign": {"disagree": 0}, "on_each_pair's_order": {"disagree": 0}, "mean_difference": 0.117, "mean_absolute_difference_as_percent_of_the_mean_size": 11.0, "mean_absolute_difference_in_changes_between_members_as_percent_of_their_mean_size": 84.0}, "HISS against HSE06": {"on_each_member's_sign": {"disagree": 0}, "on_each_pair's_order": {"disagree": 0}, "mean_difference": 0.227, "mean_absolute_difference_as_percent_of_the_mean_size": 20.2, "mean_absolute_difference_in_changes_between_members_as_percent_of_their_mean_size": 60.0}}}, {"quantity": "the classical barrier to capturing an electron, in eV, where the level is in the gap and the curves give one under 2.5", "methods_and_checks": ["DFT, in supercells of 120 to 224 sites, with the screened hybrid HSE06, r²SCAN with 1/ε∞ of exact exchange (DD-r²SCAN), the middle-range hybrid HISS and plain r²SCAN. Each has its own band edges and its own curves, along the line between the two charges' minima. A small v is a vacancy. These missed their lab check: half of 16 in HSE06 were 0.12 to 2.3 eV where the measured activation energy is under 0.09, so a high one doesn't show that the real capture is slow."], "members": [{"member": "(+1/0)", "note": "It lies on site 2 of In's 2 kinds (6 O at a mean 2.19 Å in the crystal). Its own record has further notes. HSE06's, DD-r²SCAN's and HISS's rest on an extended curve."}, {"member": "(0/-1)", "note": "It lies on site 2 of In's 2 kinds (6 O at a mean 2.19 Å in the crystal). Its own record has further notes. DD-r²SCAN's rests on an extended curve."}, {"member": "(-2/-3)", "note": "It lies on site 2 of In's 2 kinds (6 O at a mean 2.19 Å in the crystal). -2 is never the stable charge. Its own record has further notes. HSE06's, DD-r²SCAN's and r²SCAN's rest on an extended curve.", "HSE06": 0.03, "DD-r²SCAN": 0.07, "HISS": 0.07}]}, {"quantity": "the classical barrier to capturing a hole, in eV, where the level is in the gap and the curves give one under 2.5", "methods_and_checks": ["DFT, in supercells of 120 to 224 sites, with the screened hybrid HSE06, r²SCAN with 1/ε∞ of exact exchange (DD-r²SCAN), the middle-range hybrid HISS and plain r²SCAN. Each has its own band edges and its own curves, along the line between the two charges' minima. A small v is a vacancy. These missed their lab check: half of 16 in HSE06 were 0.12 to 2.3 eV where the measured activation energy is under 0.09, so a high one doesn't show that the real capture is slow."], "members": [{"member": "(+1/0)", "note": "It lies on site 2 of In's 2 kinds (6 O at a mean 2.19 Å in the crystal). Its own record has further notes. HSE06's, DD-r²SCAN's and HISS's rest on an extended curve.", "DD-r²SCAN": 0.01, "HISS": 0.03}, {"member": "(0/-1)", "note": "It lies on site 2 of In's 2 kinds (6 O at a mean 2.19 Å in the crystal). Its own record has further notes. HSE06's, DD-r²SCAN's and HISS's rest on an extended curve.", "HSE06": 0.0, "DD-r²SCAN": 0.08, "HISS": 0.03}, {"member": "(-2/-3)", "note": "It lies on site 2 of In's 2 kinds (6 O at a mean 2.19 Å in the crystal). -2 is never the stable charge. Its own record has further notes. HSE06's, DD-r²SCAN's, HISS's and r²SCAN's rest on an extended curve.", "HSE06": 0.07}]}]}